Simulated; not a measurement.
{"formula": "FeIrB", "space_group": "Fdd2", "property": "band gap", "method": {"name": "HSE06, without phonons or spin–orbit coupling", "program": "dft", "known_error": "In our tests HSE06 closed several narrow gaps, of up to 0.3 eV, and an optical one of 0.75 eV. A zero can also be false where the real crystal has a lower symmetry."}, "notes": ["The remaining notes are on the crystal's structure and ground state.", "r²SCAN puts the magnetic metals Cr, Fe and Co too low in energy beside many of their compounds, so one that has been made can seem unstable, most of all where that element is among its competing phases.", "r²SCAN can give a metal moments that are too large, or that the real one lacks, and can choose the wrong order."], "values": {"band_gap_eV": 0.0}, "structure": {"cell": {"a": 8.587, "b": 9.991, "c": 6.527}, "sites": [["Fe", "16b", 0.0797, 0.1185, 0], ["Ir", "16b", 0.0205, 0.1365, 0.4099], ["B", "16b", 0.0578, 0.2227, 0.6959]], "relaxed_in": "r²SCAN", "starting_structure": "a calculated one from the Alexandria database"}, "ground_state": {"method": "r²SCAN", "program": "dft", "energy_above_hull_meV_per_atom": 51, "band_gap_eV": 0.0, "band_gap_with_spin_orbit_eV": 0.0, "magnetic_order": "ferromagnetic"}, "notes_on_the_results": {"notes": ["Neither spin has a gap at the Fermi level in HSE06."]}, "run_times": {"this_property": ["HSE06 single point with band energies (12 atoms, 5×5×5 k-mesh, bands at 14 k-points, spin-polarised): 2.8 min on 16 vCPUs (Intel Xeon).", "HSE06 single point (12 atoms, 5×5×5 k-mesh, spin-polarised): 4.8 min on 16 vCPUs (Intel Xeon).", "Together these used 2.0 vCPU-hours."]}}